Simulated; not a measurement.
{"formula": "Ba2Pd5Au12", "space_group": "R-3m", "property": "optical response and colour of a metal", "method": {"name": "r²SCAN", "program": "dft", "known_error": "In our tests on 21 metals, its reflectance near 633 nm missed the measured one by 4 percentage points in the median, but by 19 to 28 in copper, TiN and AuAl₂, and in an earlier test by 38 in VN."}, "notes": ["The spectrum is that of independent particles, without local fields or spin–orbit coupling. The free electrons' damping isn't calculated, but taken as 0.1 eV. The transitions between bands are smeared by 0.1 eV, and their lifetimes, which would smooth peaks and dips, are left out.", "A reflectance is a flat surface's at normal incidence, and the colour is that of its mirror reflection in daylight. They and ε are means over polarisations. The film is free-standing and has that mean ε, and the sunlight is AM1.5G. The sphere is far smaller than the wavelength, and a value for a range is a mean over photon energy.", "r²SCAN puts the filled d bands of Au too high, so any transitions from them begin too low, in a true metal by some tenths of an eV.", "The lowest plasmon is taken as the first energy at which ε₁ rises through zero with an ε₂ under 2, or under 5 if that zero is sharp."], "structure": {"cell": {"a": 9.629, "c": 13.86}, "sites": [["Ba", "6c", 0, 0, 0.3355], ["Pd", "6c", 0, 0, 0.0985], ["Pd", "9d", 0.5, 0, 0.5], ["Au", "18f", 0.2972, 0, 0], ["Au", "18h", 0.1642, 0.8358, 0.1793]], "relaxed_in": "r²SCAN", "starting_structure": "a calculated one from the Alexandria database"}, "values": {"unscreened_plasma_energy_of_free_electrons_eV": 3.87, "least_unscreened_plasma_energy_over_polarisations_eV": 3.49, "polarisation_of_plasmon_and_onset": "along c", "lowest_plasmon_eV": null, "interband_onset_eV": null, "reflectance_percent": {"450 nm": 49, "550 nm": 51, "633 nm": 52, "650 nm": 53}, "permittivity_at_633_nm": {"ε1": -1.2, "ε2": 17}, "interband_ε2": {"0.5 eV": 59, "0.75 eV": 26, "1 eV": 21, "1.25 eV": 21, "1.5 eV": 20, "2 eV": 16, "3 eV": 12, "5 eV": 4.6}, "plasmonic_quality_−ε1/ε2_at_633_nm": 0.07, "colour_CIELAB": {"L*": 77, "a*": 0, "b*": 2, "C*": 2}, "sunlight_absorbed_by_an_opaque_piece_percent": 43, "daylight_through_a_10_nm_film_percent": 28, "width_of_hyperbolic_range_eV": 0.0, "absorption_of_a_small_sphere_in_water_um2_per_um3": {"400 to 700 nm": 18, "700 to 1350 nm": 6.5}, "mean_interband_ε2_from_800_to_2500_nm": 26}, "ground_state": {"method": "r²SCAN", "program": "dft", "energy_above_hull_meV_per_atom": 3, "magnetic_order": "none"}, "notes_on_the_results": {"notes": ["The free electrons' plasma energy is 3.87 eV (3.5 across c and 4.5 along c). The plasmon is given for light polarised along c, where the crystal conducts best. That polarisation's ε₁ first rises through zero at 6.02 eV, but with an ε₂ of 3.6 that is too damped to count as a plasmon. With such a loss a zero counts only if its width is under a fifth of its energy, and this one's width is more than that energy. That polarisation has no plasmon up to 24 eV.", "For light polarised along c, the ε₂ of the transitions between bands is already over 1 at 0.3 eV, the lowest energy that is looked at, so no onset is given.", "The absorption of a small sphere of it in water has no strong, clear peak between 0.5 and 5 eV, but rises to 96 μm² per μm³ by 5 eV. The sphere's plasmon needs ε₁ near −3.5 and a small ε₂.", "From 1.18 eV to 1.70 eV, ε₁ is negative for one polarisation and positive for another, and that is the widest of several such stretches. But to count as hyperbolic it has to be larger in size than ε₂ in both, and no such range is 0.05 eV wide. Within that stretch it comes nearest at 1.52 eV, where ε is 1.6 + 22i across c and −6.2 + 19i along c."]}, "run_times": {"this_property": ["r²SCAN single point with independent-particle optics (19 atoms, 175 k-points, 313 bands, k·p interpolation between the k-points): 5.6 min on 4 vCPUs (Intel Xeon)."]}}